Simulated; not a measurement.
{"formula": "FeRhIr3", "space_group": "P-1", "property": "magnetic ground state among collinear orders", "method": {"name": "r²SCAN", "program": "dft", "known_error": "On metals of V to Ni other than oxides and halides in our tests, it told rightly whether a magnet has a net moment or is an antiferromagnet in 82 of 96, made strong magnets' net moments 14% too large on average, and gave moments to 13 of 22 that have no magnetic order. Its competing phases and elements may have used any of our builds. Put on one zero, their energies agreed within 0.13 meV per atom in nine of ten, but about one magnetic run in fifty ended in another state."}, "notes": ["The moments are spins alone, and a site's is that within a sphere whose radius is about 0.4 of its atom's shortest bond.", "A label such as Ir1 counts that element's sites, in the structure's order.", "The values with spin–orbit coupling rest on a further run, with no atom moved and the spins started along c. All the others leave it out.", "r²SCAN puts the magnetic metals Cr, Fe and Co too low in energy beside many of their compounds, so one that has been made can seem unstable, most of all where that element is among its competing phases.", "Plain r²SCAN's moments in the antiferromagnetic metals that we tested were about right where the measured ones are large, but 1 to 2 μB too high where those are about 2 μB or less. Plain r²SCAN also gives moments, small or large, to many metals that have no magnetic order."], "caution": "Some of these results are doubtful; see the notes after them.", "structure": {"cell": {"a": 4.674, "b": 5.125, "c": 6.962, "alpha": 109.19, "beta": 89.93, "gamma": 117.13}, "sites": [["Fe", "2i", 0.0673, 0.2962, 0.0525], ["Rh", "2i", 0.3284, 0.498, 0.7573], ["Ir", "2i", 0.1356, 0.1038, 0.3475], ["Ir", "2i", 0.2678, 0.7045, 0.454], ["Ir", "2i", 0.4737, 0.1042, 0.8544]], "relaxed_in": "r²SCAN", "starting_structure": "a calculated one from the Alexandria database"}, "values": {"magnetic_order": "antiferromagnetic", "kind_of_order_is_decided_in_this_method": true, "net_moment_μB_per_formula_unit": 0.0, "site_moments_μB": {"Fe": [3.22, -3.22], "Ir1": [0.09, -0.09], "Ir2": [0.07, -0.07], "Ir3": [0.05, -0.05]}, "with_spin_orbit": {"sizes_of_spin_moments_μB": {"Fe": 3.21}}, "without_it_on_the_same_k_points": {"sizes_of_spin_moments_μB": {"Fe": 3.22}}, "list_of_orders": [{"order": "the ground state's order (spins opposed in none of the Fe–Fe pairs at 2.61 Å, all at 2.71 Å, all at 3.83 Å and all at 6.09 Å)", "energy_meV_per_magnetic_atom": -25}, {"order": "spins opposed in none of the Fe–Fe pairs at 2.61 Å, none at 2.71 Å, none at 3.83 Å and all at 6.09 Å", "energy_meV_per_magnetic_atom": -22}, {"order": "spins opposed in none of the Fe–Fe pairs at 2.61 Å, all at 2.71 Å, all at 3.83 Å and none at 6.09 Å", "energy_meV_per_magnetic_atom": -16.2}, {"order": "spins opposed in all of the Fe–Fe pairs at 2.61 Å, none at 2.71 Å, none at 3.83 Å and none at 6.09 Å", "energy_meV_per_magnetic_atom": -7.0}, {"order": "parallel spins", "energy_meV_per_magnetic_atom": 0}]}, "ground_state": {"method": "r²SCAN", "program": "dft", "energy_above_hull_meV_per_atom": 63}, "notes_on_the_results": {"notes": ["By their coarse meshes of k-points, the list's energies can be several meV off.", "Spins are parallel out to 2.64 Å, and opposed in all of the Fe–Fe pairs at 2.74 Å and in all at 3.81 Å. The spins form (010) layers 1.7 to 2.5 Å apart, two up and two down.", "This is the lowest state found from 17 collinear starts. The list's distances and energies, per Fe, are from rougher runs with fewer k-points, on the structure relaxed from parallel spins. With the two compared states relaxed and with the full k-points, this state lies 30 meV per Fe below parallel spins. The list leaves out further states, from −6.8 up."]}}